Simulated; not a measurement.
{"formula": "MgCd3Te4", "space_group": "P-43m", "property": "point defect", "of": {"defect": "Nd on Cd's site"}, "method": {"name": "HSE06 supercell at one k-point, with the atoms held where r²SCAN+rVV10 left them after a search in PBEsol, and corrected for its size, with the 4f electrons of Nd held in the core, as many as Nd³⁺ has", "program": "VASP 6.6.1, with our DFT code for the band gap and the permittivities, and pydefect 0.10.1 for the correction", "known_error": "This sort of defect wasn't checked systematically, but donors' levels deeper than 0.1 eV were 0.3 eV from measured ones on average, and anion vacancies' 0.5 eV; any level at which the 4f shell of Nd gains or loses an electron is missing, and so is any charge that needs one."}, "notes": ["Charges from +1 to −3 were calculated, in a supercell of 48 atoms whose images lie 11.3 Å apart. There, at one mean-value k-point, away from Γ, VASP relaxed 17 defect structures with PBEsol, and then, with r²SCAN+rVV10, the best at each charge that the defect held. A relaxation stops, often at its first step in the second functional, once it is predicted to gain under 4 meV more in the first or 8 meV in the second, and that gain is counted. One that runs out of steps may have up to 50 meV left. The size correction (after Kumagai and Oba) uses a static permittivity of 9.5.", "The 4f electrons of Nd are held in the core, so any band edge, level or trapping that they would bring is left out.", "A DX centre isn't ruled out, since the search has missed that deep state of charge −1 in other such donors. Only the nearest neighbours are listed, so longer bonds may be left out.", "A shallow level's depth isn't the hybrid's own, since the model takes its mass and permittivity from the study in r²SCAN.", "The remaining notes are on the crystal's structure and ground state.", "The gap in r²SCAN+rVV10 is typically 20 to 30% too narrow, by our tests.", "With spin–orbit coupling a gap in r²SCAN+rVV10 is usually too narrow, so it needn't be nearer the real one than the gap without."], "values": {"host_band_gap_eV": 2.0, "stable_charges": [1, 0], "transition_levels": [{"charges": "+1/0", "above_valence_band_eV": 1.98, "below_conduction_band_eV": 0.02, "kind": "shallow donor"}]}, "structure": {"cell": {"a": 6.496}, "sites": [["Mg", "1a", 0, 0, 0], ["Cd", "3c", 0, 0.5, 0.5], ["Te", "4e", 0.2472, 0.2472, 0.2472]], "relaxed_in": "r²SCAN+rVV10", "starting_structure": "an ordered model of a disordered alloy, made by putting other elements into a structure from the Materials Project or the Crystallography Open Database and relaxing it with the learned potential PET-OMat"}, "ground_state": {"method": "r²SCAN+rVV10", "program": "our DFT code", "energy_above_hull_meV_per_atom": 2, "magnetic_order": "none"}, "repeats": [{"of": "the study of a defect in HSE06", "report": ["Our DFT code repeated one HSE06 run for each charge that counts, on the structure that was picked from VASP's runs, with other PAW files. Counting from the valence-band top, it has (+1/0) shallow, about 0.021 eV from the conduction-band bottom by a hydrogen-like model (shallow, about 0.021 eV from the conduction-band bottom by a hydrogen-like model). VASP's values are in brackets. Any hydrogen-like estimate comes from our DFT code's own mass. The gap, the step from the supercell's k-point to the true valence-band top and the permittivity weren't repeated. Our DFT code's orbitals weren't examined, so VASP's runs decide which states count. A shallow level is a hydrogen-like estimate, and the search for a deeper state wasn't repeated. The f projector that our DFT code uses for Nd was set by agreement with VASP, so this repeat isn't wholly independent.", "VASP finds no acceptor level, and the states that our DFT code repeated give none."], "run_times": {"this_calculation": ["Our DFT code, HSE06 single point, 3 runs (48 atoms, 1 k-point): from 5.6 min (charged cell) to 34 min (spin-polarised) on 16 vCPUs, summing to 45 min.", "Our DFT code, HSE06 single point (48 atoms, 1 k-point): 98 s on 16 vCPUs (Intel Xeon).", "pydefect, finite-size charge corrections, 2 runs: 3 s each on 4 vCPUs (AMD EPYC).", "Our DFT code, r²SCAN+rVV10 single point with band energies (8 atoms, 5×5×5 k-mesh, bands at 26 k-points): 10 s on 4 vCPUs (AMD EPYC).", "Together these used 13 vCPU-hours."]}}], "notes_on_the_results": {"notes": ["VASP then ran HSE06 on three of the defect's structures and on the perfect cell, with the atoms held. Those are the states that were stable in r²SCAN or might become so, and the hybrid hasn't tested any other charge. The valence-band top is the perfect cell's highest level, moved by r²SCAN's step from its k-point to the true top, and the gap of 2.0 eV is HSE06's by our DFT code. These values leave out spin–orbit coupling, which narrows the ground state's gap by 0.26 eV.", "As the Fermi level rises through the gap, the defect's charge goes from +1 to 0. (+1/0) is shallow: no deeper state of its electron was found, and a hydrogen-like model with a calculated band mass of 0.14 free-electron masses binds it by roughly 0.021 eV. No negative state was found to be stable in the gap (though the crossing (+1/−1) lies only 0.30 eV inside the conduction band).", "Counting from the valence-band top, the study from r²SCAN+rVV10's energies, in the same gap, has (+1/0) shallow, about 0.021 eV from the conduction-band bottom by a hydrogen-like model.", "At a charge of +1, it has 4 Te at 3.02 Å, where Cd had 4 Te at 2.82 Å."]}, "run_times": {"this_property": ["Our DFT code, r²SCAN single point, 2 runs (8 atoms): 6 s (32 k-points) and 10 s (128 k-points) on 4 vCPUs (AMD EPYC).", "Our DFT code, r²SCAN single point with band energies, 3 runs (8 atoms): from 8 s (32 k-points, bands at 8 k-points) to 9 s (32 k-points, bands at 19 k-points) on 4 vCPUs (AMD EPYC), summing to 25 s.", "Our DFT code, HSE06 single point with band energies (8 atoms, 32 k-points, bands at 1 k-point): 18 s on 16 vCPUs (AMD EPYC).", "Our DFT code, r²SCAN DFPT Γ-point phonons, permittivity and Born charges with their ground state (8 atoms, 54 k-points, 54-point k-mesh for the density and further k-points of its own for the field's response): 40 s on 16 vCPUs (AMD EPYC).", "pydefect, finite-size charge corrections, 26 runs: 1 to 3 s each on 4 vCPUs, summing to 51 s.", "Its runs, timed or not, include those on the perfect crystal, and the semilocal search for the defect's structures."]}}